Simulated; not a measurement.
{"formula": "SmOF", "space_group": "R-3m", "property": "point defect", "of": {"defect": "interstitial O"}, "method": {"name": "HSE06 supercell at one k-point, with the atoms held where r²SCAN left them after a search in PBEsol, and corrected for its size", "program": "VASP 6.6.1, with our DFT code for the band gap and the permittivities, and pydefect 0.10.1 for the correction"}, "notes": ["Charges from +2 to −2 were calculated, in a supercell of 66 atoms whose images lie 10.3 Å apart. There, at one mean-value k-point, away from Γ, VASP relaxed 25 defect structures with PBEsol, and then, with r²SCAN, the best at each charge that the defect held. A relaxation stops, often at its first step in the second functional, once it is predicted to gain under 4 meV more in the first or 8 meV in the second, and that gain is counted. One that runs out of steps may have up to 50 meV left. The size correction (after Kumagai and Oba) uses a static permittivity of 11.7 to 12.7 by axis.", "Only its likeliest places were calculated, so a lower one may have been missed. Only the nearest neighbours are listed, so longer bonds may be left out.", "The remaining notes are on the crystal's structure and ground state.", "Sm is calculated as trivalent, with its 4f electrons held in the core, so their moment and levels are left out. Its PAW file is pslibrary's, regenerated with an added f projector that was set by agreement with VASP.", "Sm's empty 4f level may really lie below the conduction band, and narrow the gap.", "The gap in r²SCAN is usually too narrow, unless a real 4f level lies inside it."], "caution": "Some of these results are doubtful; see the notes after them.", "values": {"host_band_gap_eV": 6.24, "stable_charges": [2, 0, -2], "further_charges_may_be_stable": true, "transition_levels": [{"charges": "+2/0", "above_valence_band_eV": 1.0, "below_conduction_band_eV": 5.24}, {"charges": "0/-2", "above_valence_band_eV": 2.53, "below_conduction_band_eV": 3.71}]}, "structure": {"cell": {"a": 3.898, "c": 19.401}, "sites": [["Sm", "6c", 0, 0, 0.2419], ["O", "6c", 0, 0, 0.1215], ["F", "6c", 0, 0, 0.3697]], "relaxed_in": "r²SCAN", "starting_structure": "a calculated one from the Materials Project"}, "ground_state": {"method": "r²SCAN", "program": "our DFT code", "energy_above_hull_meV_per_atom": 0, "magnetic_order_without_4f_moments": "none"}, "notes_on_the_results": {"notes": ["VASP then ran HSE06 on five of the defect's structures and on the perfect cell, with the atoms held. Those are the states that were stable in r²SCAN or might become so, and the hybrid hasn't tested any other charge. The valence-band top is the perfect cell's highest level, moved by r²SCAN's step from its k-point to the true top, and the gap of 6.2 eV is HSE06's by our DFT code. The 4f electrons of Sm are held in the core, so any band edge, level or trapping that they would bring is left out.", "As the Fermi level rises through the gap, the defect's charge goes from +2 to 0, then −2. (+2/0) lies 1.00 eV above the valence-band top and 5.24 eV below the conduction-band bottom. It takes more than one electron at once, but there the charge +1 lies 0.10 eV higher, so near that a negative U isn't shown. (0/−2) lies 2.53 eV above the valence-band top and 3.71 eV below the conduction-band bottom. It takes more than one electron at once (negative U), and there the charge −1 lies 0.15 eV higher.", "Counting from the valence-band top, the study from r²SCAN's energies, in the same gap, has (+2/+1) at 0.79 eV; (+1/0) at 0.95 eV; (0/−1) at 2.39 eV; (−1/−2) at 2.50 eV.", "At a charge of −2, it has 6 Sm at 2.52 Å, 6 O at 2.58 Å and 2 F at 2.64 Å. At a charge of 0, it has 1 O at 1.46 Å. At a charge of +2, it has 2 O at 1.47 Å.", "At a charge of +2, HSE06 leaves a force of 0.9 eV/Å, net of any in the perfect cell, on an atom, so that state might gain up to some tenths of an eV by relaxing.", "In the study in r²SCAN, the last hole at a charge of +2 is bound hardly more deeply, if at all, than one that traps itself in the perfect crystal, which gains 0.76 eV with its self-interaction avoided. So it may belong or pass to the host, and that charge may not be stable. HSE06 often makes so wide a gap too narrow, by a few tenths of an eV or, in the widest, by over 2 eV, so levels may lie further from one edge or both than is given, and one just inside the true gap may be missed."], "on_the_method": {"known_error": "This sort of defect wasn't checked systematically, but donors' levels deeper than 0.1 eV were 0.3 eV from measured ones on average, and anion vacancies' 0.5 eV."}}, "run_times": {"this_property": ["Our DFT code, r²SCAN single point (6 atoms, 108 k-points): 3 s on 4 vCPUs (Intel Xeon 6975P-C).", "Our DFT code, HSE06 single point with band energies (6 atoms, 64 k-points, bands at 2 k-points): 18 s on 16 vCPUs (Intel Xeon).", "Our DFT code, r²SCAN single point with band energies (6 atoms, 256 k-points, bands at 4 k-points): 9 s on 4 vCPUs (Intel Xeon Platinum 8259CL).", "Our DFT code, r²SCAN DFPT Γ-point phonons, permittivity and Born charges with their ground state (6 atoms, 108 k-points): 70 s on 4 vCPUs (AMD EPYC).", "pydefect, finite-size charge corrections, 24 runs: 1 to 3 s each on 4 vCPUs (AMD EPYC), summing to 50 s.", "Its runs, timed or not, include those on the perfect crystal, and the semilocal search for the defect's structures."]}}